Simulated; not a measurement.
{"formula": "CsFeInH6", "space_group": "P312", "property": "electric field gradients and quadrupole couplings", "method": {"name": "r²SCAN", "program": "dft", "known_error": "In our tests on 74 crystals, 83 quadrupole couplings of various elements lay typically 10% from the measured ones, and within 25% four times in five, though small ones can be far off."}, "notes": ["The gradients are for atoms at rest. Vzz is the tensor's principal value of largest size. A coupling is the size of eQVzz/h, for the isotope's tabulated quadrupole moment Q (Stone, IAEA, INDC(NDS)-0833, 2021).", "Spin–orbit coupling is left out, which can move the gradients at and beside In. In our tests it moved some heavy elements' by next to nothing, and Bi's in Bi₂Se₃ by over half.", "Our tests had no ²H.", "The remaining notes are on the crystal's structure and ground state.", "The gap in r²SCAN is typically 20 to 30% too narrow, by our tests.", "r²SCAN puts the magnetic metals Cr, Fe and Co too low in energy beside many of their compounds, so this crystal's energy above the hull may be too high."], "structure": {"cell": {"a": 4.571, "c": 6.612}, "sites": [["Cs", "1a", 0, 0, 0], ["Fe", "1d", "1/3", "2/3", 0.5], ["In", "1f", "2/3", "1/3", 0.5], ["H", "6l", 0.0875, 0.3872, 0.3482]], "relaxed_in": "r²SCAN", "starting_structure": "a calculated one from the Alexandria database"}, "values": {"sites": {"Cs": {"Vzz_1e21_V_per_m2": -17.4, "asymmetry": 0.0, "isotope": "133Cs", "quadrupole_coupling_size_MHz": 1.44, "highest_NQR_line_MHz": 0.309}, "Fe": {"Vzz_1e21_V_per_m2": 0.48, "asymmetry": 0.0}, "In": {"Vzz_1e21_V_per_m2": 25.7, "asymmetry": 0.0, "Vzz_axis": "along c", "isotope": "115In", "quadrupole_coupling_size_MHz": 480, "highest_NQR_line_MHz": 79.9}, "H": {"Vzz_1e21_V_per_m2": 1.04, "asymmetry": 0.38, "isotope": "2H", "quadrupole_coupling_size_MHz": 0.072, "highest_NQR_line_MHz": 0.061}}}, "ground_state": {"method": "r²SCAN", "program": "dft", "energy_above_hull_meV_per_atom": 45, "magnetic_order": "none"}, "notes_on_the_results": {"notes": ["By Löwdin's projections, In's p orbital along the axis of Vzz holds 0.43 electrons, and the two across it 0.63 each on average. These counts move charge from anions to cations, so they compare only between sites with like neighbours, and to about 0.03 electron. In our tests an imbalance of under 0.2 electron followed the gradient poorly."]}, "run_times": {"this_property": ["r²SCAN single point with electric field gradients (9 atoms, 384 k-points): 16 s on 4 vCPUs (Intel Xeon).", "r²SCAN single point (9 atoms, 384 k-points): 18 s on 4 vCPUs (Intel Xeon).", "Together these used 2.3 vCPU-minutes."]}}